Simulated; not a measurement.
{"formula": "InAsO4", "space_group": "I4_1/a", "property": "spin–orbit splittings at the band edges", "method": {"name": "r²SCAN with spin–orbit coupling", "program": "dft", "known_error": "In our tests on 11 semiconductors with no atom heavier than tellurium, r²SCAN's split-off energies were typically 5% under the measured ones (in Carrier and Wei, arXiv:cond-mat/0403409), while its gaps are usually too narrow, and its spin splittings have had only one test against measurement (Sakano et al., arXiv:1205.3005)."}, "notes": ["The bands, and so the gap, were made self-consistent with spin–orbit coupling, with no atom moved.", "The crystal has an inversion, which with time reversal keeps every level twofold, so no band's spins are split.", "Coordinates of k are in the reciprocal axes of the conventional cell.", "The remaining notes are on the crystal's structure and ground state.", "The gap of an oxide of Zn, Cd, In or tetravalent Sn in r²SCAN is often half the real one."], "structure": {"origin_choice": 2, "cell": {"a": 4.833, "c": 11.182}, "sites": [["In", "4a", 0, 0.25, 0.125], ["As", "4b", 0, 0.25, 0.625], ["O", "16f", 0.163, 0.0055, 0.2971]], "relaxed_in": "r²SCAN", "starting_structure": "a calculated one from the Alexandria database"}, "values": {"r²SCAN_gap_without_the_coupling_eV": 2.28, "r²SCAN_gap_with_the_coupling_eV": 2.29, "valence_top_at": "near k = (0.31, 0.15, 0.04)", "conduction_bottom_at": "Γ", "valence_spin_splitting_meV": 0, "valence_spin_splitting_coefficient_α_eV_Å": 0, "conduction_spin_splitting_meV": 0, "conduction_spin_splitting_coefficient_α_eV_Å": 0}, "ground_state": {"method": "r²SCAN", "program": "dft", "energy_above_hull_meV_per_atom": 22, "magnetic_order": "none"}, "notes_on_the_results": {"notes": ["Without the coupling, neither edge is a threefold level that lies clear of the other bands, so no split-off energy is given.", "The remaining notes are on the crystal's structure and ground state.", "The crystal lies 22 meV per atom above another structure of this formula, one from our own calculations in space group Pbcn."]}, "run_times": {"this_property": ["r²SCAN+SOC single point with band energies (12 atoms, 75 k-points, with a search for the band edges over many further k-points): 35 s on 16 vCPUs (Intel Xeon)."]}}